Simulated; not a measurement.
{"formula": "CsErS2", "space_group": "P6_3/mmc", "property": "barrier to an ion's migration", "of": {"ion": "Cs", "charge": 1, "mechanism": "vacancy", "path": "the easiest"}, "method": {"name": "HSE06 in a supercell, on paths from nudged elastic bands in the learned potential PET-OMat", "program": "Our DFT code, with UPET 0.3.1 and ASE 3.30 for the paths", "known_error": "In our tests on 21 barriers of charged defects in insulators, nearly all of them vacancies, HSE06 missed the measured one by 0.16 eV on average and was too low in 17, where r²SCAN missed by 0.13 eV."}, "notes": ["The barrier is the least energy, above the lowest form of one isolated vacancy, at which the hops that were found join into an endless path. The energy to make the vacancy, its binding to other defects, and zero-point motion are left out.", "The supercell has 72 atoms and repeats every 12.0 Å, with the crystal's lattice held. The vacancy is made by removing Cs⁺, against a uniform background charge, so no polaron goes with it. The lattice is r²SCAN+rVV10's, and HSE06's own could give another barrier. Nothing is added to HSE06 for the dispersion forces that the ground state's method has. The potential has no notion of charge, so its own energies may be those of another charge.", "Each energy has its own size correction, for the strain between the defect and its periodic copies, which the potential finds in a cell of 216 atoms.", "HSE06 samples the supercell's whole zone with one special k-point.", "The search follows a limited number of forms and hops, and can miss a lower path.", "Fixed settings of the search for hops, unless a run says otherwise: BFGS relaxes the defect's forms to 0.015 eV/Å or for 150 steps, whichever comes first. Each hop is first relaxed halfway along, in up to 5 of the roomiest ways past the atoms in between. Only hops that may bear on a barrier, and a few more, get a band, by one of those ways. Another way gets one only if its middle lies below that band's top, so a lower way can be missed. A band starts with 5 to 9 images between its ends, and has springs of 1 eV/Å² and the improved tangent. FIRE moves it to 0.3 eV/Å or for 25 steps, and then, with its top image climbing and looser limits for the others, to 0.04 eV/Å or for 80 steps. A band that passes a resting place is split there. A top image that hasn't settled is then moved on its own, by BFGS. A hop is given up if its ends relax to other places, if over 0.12 eV/Å is left on its top image, or if an atom jumps over 2.2 Å between images. In a larger cell BFGS relaxes each form and saddle to 0.01 eV/Å or for 110 steps, with a saddle kept from moving along its unstable mode, or along its band if none is found. It counts as lost there if its fastest atom's distance to one of its 4 nearest neighbours changes by over 0.3 Å. Any band still running 120 minutes into the search is stopped, and so is any relaxation at 180 minutes.", "Fixed settings of the denser bands in PET-OMat: up to 12 hops that still have no saddle, and may decide the easiest path or the barrier that was asked for, get such bands from two starts, and keep the lower. Those have 7 to 35 images between their ends, whatever number the run has set, and springs of 5 eV/Å². FIRE moves them whole for up to 250 steps, and only then do their top images climb, by BFGS. They are given up 220 minutes into the search, and in this potential the search's other two limits on time are 180 minutes longer than usual.", "Fixed settings of DFT's correction of a hop: it takes up to 10 quasi-Newton steps, which start from the potential's force constants and move no atom over 0.2 Å. They end once the next is predicted to change the energy by under 0.02 eV, or 0.06 after the last that is allowed, and that change is added. A saddle whose first forces reach 0.15 eV/Å (rms) is also tested by a step off it, if any step is left. HSE06 takes its own such steps after the semilocal functional's, from that one's geometry and force constants wherever it has settled the cell.", "The remaining notes are on the crystal's structure and ground state.", "Er is calculated as trivalent, with its 4f electrons held in the core, so their moment and levels are left out. Its PAW file is pslibrary's, regenerated with an added f projector that was set by agreement with VASP.", "The gap in r²SCAN+rVV10 is usually too narrow, but the 4f levels that are left out, above all Pr's and Tb's, can really lie inside a wide gap, and make the real one narrower still."], "caution": "Some of these results are doubtful; see the notes after them.", "structure": {"cell": {"a": 4.014, "c": 15.987}, "sites": [["Cs", "2c", "1/3", "2/3", 0.25], ["Er", "2a", 0, 0, 0], ["S", "4f", "1/3", "2/3", 0.5909]], "relaxed_in": "r²SCAN+rVV10", "starting_structure": "a calculated one from the Open Quantum Materials Database"}, "values": {"barrier_eV": 0.48, "path_crosses_the_crystal": "in the ab plane", "hops_calculated_in_DFT": [{"between": "two Cs sites", "length_Å": 4.01, "direction": "along a", "saddle_above_the_lowest_form_eV": 0.48}], "neighbours_of_the_moving_ion": {"at_the_limiting_saddle": "2 S at 3.17 Å, 4 more S at 3.71 Å and 2 Er at 4.09 Å", "nearest_other_atom_there": "Cs at 3.40 Å", "nearest_S_there_had_they_not_moved": "3.00 Å", "nearest_S_when_it_is_on_its_lattice_site": "6 at 3.44 Å"}, "size_correction_in_the_barrier_eV": 0.0, "by_the_learned_potential_alone": {"barrier_eV": 0.5, "energies_along_the_limiting_hop_without_size_correction_eV": [0.0, 0.13, 0.33, 0.46, 0.5, 0.47, 0.34, 0.14, 0.0], "limiting_hop_bows_by_Å": 0.4}}, "ground_state": {"method": "r²SCAN+rVV10", "program": "our DFT code", "energy_above_hull_meV_per_atom": 0, "magnetic_order_without_4f_moments": "none"}, "notes_on_the_results": {"notes": ["The potential's own figures, the neighbours at the saddle and the size corrections come from structures that the learned potential PET-OMat relaxed and DFT didn't. The potential was trained on PBE, and has no notion of charge.", "For the vacancy and the saddle, DFT's energy is that of a structure which the potential relaxed and DFT didn't, since DFT's forces on it were already small.", "For comparison, r²SCAN+rVV10 by our DFT code puts the limiting saddle 0.53 eV above the same form of the vacancy, with the same correction for the cell's size, where HSE06 has 0.48. r²SCAN+rVV10's forces were already small for the vacancy and the saddle, which it left as the potential had relaxed them.", "On the vacancy and the saddle as the potential had relaxed them, HSE06 found forces of 0.02 and 0.02 eV/Å (rms), for which the change from relaxing, under 0.02 eV, was only estimated.", "To the potential this lattice is squeezed, with a mean pressure of 1.4 GPa, which can shift its own values.", "In the supercell the potential has 0.50 eV for the saddle that limits its own easiest path, and on the same structures, with no atom moved, a second potential, MACE-MPA-0, has 0.52 eV."]}, "run_times": {"this_property": ["Our DFT code, HSE06 single point, 3 runs: from 34 s (8 atoms, 50 k-points) to 10 min (71 atoms, 1 k-point, charged cell) on 16 vCPUs (Intel Xeon), summing to 18 min.", "Our DFT code, r²SCAN+rVV10 single point (8 atoms, 50 k-points): 7 s on 4 vCPUs (Intel Xeon).", "Our DFT code, r²SCAN+rVV10 single point, 2 runs (71 atoms, 1 k-point, charged cell): 9 to 14 s each on 16 vCPUs (AMD EPYC).", "The learned potential PET-OMat, relaxations and nudged elastic bands for a vacancy's hops, then single points of the smaller cell in MACE-MPA-0 (71 atoms, at least 1 path, minima and saddles relaxed again with 215 atoms): 41 s on 16 vCPUs (AMD EPYC).", "The learned potential PET-OMat, finite-difference Hessian to precondition DFT's steps, 2 runs (71 atoms): 50 to 51 s each on 4 vCPUs (AMD EPYC).", "Together these used 5.2 vCPU-hours."]}}